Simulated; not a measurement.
{"formula": "Nb12IrIn3", "space_group": "Pmmm", "property": "relaxed structure and formation energy", "method": {"name": "r²SCAN", "program": "dft", "known_error": "On alloys and other crystals with few anions or none in our tests, it missed measured formation enthalpies by 0.05 eV per atom and volumes by 1.5% on average. Its competing phases and elements may have used any of our builds. Put on one zero, their energies agreed within 0.13 meV per atom in nine of ten, but about one magnetic run in fifty ended in another state."}, "notes": ["A learned potential took the relaxation's first steps, and DFT finished it. No distortion of lower symmetry was looked for, except any that an order of spins or orbitals brings, so the crystal may be unstable against one.", "The values with spin–orbit coupling rest on a further run, with no atom moved. All the others leave it out.", "The hull is built from a list of measured and predicted phases of these elements, in the same method. Most of those were relaxed by a learned potential and then loosely by DFT, which in a few left the potential's cell as it was.", "In our tests the cohesive energies of 22 transition metals missed by 0.4 eV per atom on average, and a compound carries its elements' errors in proportion.", "The states at the Fermi level are averaged over about 0.1 eV.", "A label such as Nb1 counts that element's sites, in the structure's order.", "The formation energy is relative to bcc Nb, fcc Ir and tetragonal In.", "Our list of phases has no other structure of this formula, so none was compared."], "structure": {"cell": {"a": 5.246, "b": 5.255, "c": 10.591}, "sites": [["Nb", "2i", 0.2575, 0, 0], ["Nb", "2j", 0.2435, 0, 0.5], ["Nb", "2r", 0, 0.5, 0.1158], ["Nb", "2r", 0, 0.5, 0.3692], ["Nb", "4v", 0.5, 0.257, 0.2412], ["Ir", "1f", 0.5, 0.5, 0], ["In", "1h", 0.5, 0.5, 0.5], ["In", "2q", 0, 0, 0.25]], "relaxed_in": "r²SCAN", "before_relaxation": {"source": "a calculated one from the Alexandria database", "space_group": "Pmmm", "cell": {"a": 5.283, "b": 5.286, "c": 10.62}, "sites": [["Nb", "2i", 0.2567, 0, 0], ["Nb", "2j", 0.2452, 0, 0.5], ["Nb", "2r", 0, 0.5, 0.1177], ["Nb", "2r", 0, 0.5, 0.3702], ["Nb", "4v", 0.5, 0.256, 0.2408], ["Ir", "1f", 0.5, 0.5, 0], ["In", "1h", 0.5, 0.5, 0.5], ["In", "2q", 0, 0, 0.2508]]}}, "values": {"formation_energy_eV_per_atom": -0.168, "energy_above_hull_meV_per_atom": 17, "cohesive_energy_eV_per_atom": 5.89, "band_gap_eV": 0.0, "states_at_fermi_level_per_eV_per_atom": 0.94, "unenhanced_sommerfeld_coefficient_mJ_per_K2_per_mol_of_atoms": 2.21, "density_g_per_cm3": 9.39, "volume_Å3_per_atom": 18.25, "magnetic_order": "none", "formation_energy_with_spin_orbit_eV_per_atom": -0.173, "band_gap_with_spin_orbit_eV": 0.0, "states_at_fermi_level_with_spin_orbit_per_eV_per_atom": 0.95, "dimensions_of_bonding": 3, "is_polar": false, "nearest_neighbours_Å": {"Nb–Nb": 2.45, "Nb–Ir": 2.86, "Nb–In": 2.91}, "neighbours": {"Nb1 and Nb3": "10 Nb (2 at 2.45 to 2.70 and 8 at 3.16 to 3.21 Å), 2 Ir at 2.90 to 2.92 Å and 2 In at 2.97 to 2.99 Å", "Nb2": "10 Nb (2 at 2.56 to 2.69 and 8 at 3.23 to 3.34 Å) and 4 In (2 at 2.94 and 2 at 2.95 Å)", "Nb4": "10 Nb (2 at 2.68 to 2.77 and 8 at 3.22 to 3.23 Å) and 4 In (2 at 2.91 and 2 at 2.97 Å)", "Nb5": "10 Nb (2 at 2.55 to 2.70 and 8 at 3.16 to 3.34 Å), 1 Ir at 2.86 Å and 3 In (2 at 2.95 and 1 at 3.02 Å)", "Ir": "12 Nb (4 at 2.86, 4 at 2.90 and 4 at 2.92 Å) [distorted icosahedron]", "In1": "12 Nb (4 at 2.95, 4 at 2.97 and 4 at 3.02 Å) [icosahedron]", "In2": "12 Nb at 2.91 to 2.99 Å [icosahedron]"}, "lowest_mixture_of_other_formulas": [{"formula": "Nb3In", "space_group": "P4/mmm", "share_of_atoms": 0.75, "formation_energy_eV_per_atom": -0.085, "structure_is_from": "Alexandria"}, {"formula": "Nb3Ir", "space_group": "Pm-3n", "share_of_atoms": 0.25, "formation_energy_eV_per_atom": -0.487, "structure_is_from": "the Materials Project"}], "energy_above_that_mixture_meV_per_atom": 17}, "notes_on_the_results": {"notes": ["No lower state came from starting with parallel or opposed spins."]}, "run_times": {"relaxation_and_ground_state": ["The learned potential PET-MAD, first guess at the structure, which DFT may not use (16 atoms): 12 s on 4 vCPUs (Intel Xeon).", "r²SCAN single point, 2 runs (16 atoms): 17 s (144 k-points, light settings) and 36 s (36 k-points, spin-polarised) on 4 vCPUs.", "r²SCAN single point, 19 runs (16 atoms): from 9 s to 33 s (both of those: 144 k-points, spin-polarised, light settings) on 16 vCPUs, summing to 4.8 min.", "r²SCAN relaxation (16 atoms, 144 k-points, 6 steps): 12 s on 16 vCPUs (AMD EPYC).", "r²SCAN single point with band energies (16 atoms, 168 k-points, bands at 162 k-points): 20 s on 16 vCPUs (AMD EPYC).", "r²SCAN single point with density of states (16 atoms, 64 k-points, 512-point k-mesh for the density of states): 12 s on 16 vCPUs (AMD EPYC).", "r²SCAN+SOC single point with density of states (16 atoms, 64 k-points, 512-point k-mesh for the density of states): 45 s on 16 vCPUs (AMD EPYC).", "Together these used 1.8 vCPU-hours."]}}